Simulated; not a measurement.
{"material": "amorphous In₅₀Sn₅₀ oxide", "family": "amorphous oxide semiconductors", "design": {"base": "Sn", "second": "In", "second_percent": 50, "third": null, "third_percent": 0, "fourth": null, "fourth_percent": 0}, "nominal_atomic_percent": {"In": 18.18, "O": 63.64, "Sn": 18.18}, "method": "One cell of this glass, which learned potentials quenched from the melt and DFT then relaxed. One cell's values scatter about the glass's. Springs kept the hot anions from pairing. So fast a quench leaves more disorder than a real glass has, and the composition may really crystallise or unmix. VASP then calculated the cells in r²SCAN+rVV10 at one k-point, without spin. A cell counts as relaxed if no force is over 0.15 eV/Å. A learned potential proposes how the ions follow a strain or a field, and directions in which it slides are pinned. That can leave one cell's modulus a fifth too high. The moduli are Voigt's averages, an upper bound. Neighbours are counted within 1.32 times the cation's usual distance to its three nearest anions, and their means are over the cations. The mean bond length averages each kind of bond's median. The formation energy is from the elements' crystals and molecules, whose runs had their own cutoff and k-meshes, with no correction. The electrons' responses are plain r²SCAN's. The spectrum is of independent electrons on a finer mesh, with the empty bands raised by HSE06's shift. Tauc's line is fitted where α is 30,000 to 200,000 per cm, and no gap is given where it ends well below the cells' lowest transitions. The index is at 633 nm, from ε∞ in a finite field, with that spectrum's dispersion.", "check_against_measurements": {"summary": "Against measurements on dense films and bulk glasses of oxides and oxynitrides, this method's mean error, and its root-mean-square error in a change, were: density 1% low and 5% (45 cases); Young's modulus 18% low and 21% (29 cases); index 1% high and 3% (34 cases); dielectric constant κ 3% low and 37% (76 cases); Tauc gap 13% low and 23% (31 cases, and 1 with no value). Over amorphous materials of all sorts, they were 1% high and 2% for 50 bond lengths, and 1% high and 13% for 53 coordination numbers. No formation energy or thermal conductivity was compared.", "properties": {"density": {"bar": "met", "least_change_taken_as_resolved": "12%"}, "Young's modulus": {"bar": "missed, with an error in a change of 21% (23% among films), against a bar of 11% and 64% for predicting no change", "least_change_taken_as_resolved": "26%"}, "refractive index": {"bar": "missed, with an error in a change of 4.1% among films, against a bar of 3.5% and 19% for predicting no change", "least_change_taken_as_resolved": "7%"}, "dielectric constant κ": {"bar": "missed, with an error in a change of 37% (45% among films), against a bar of 15% and 90% for predicting no change", "least_change_taken_as_resolved": "57%"}, "mean bond length": {"bar": "missed, with an error in a change of 2.7% among films, against a bar of 2% and 22% for predicting no change", "least_change_taken_as_resolved": "4%"}, "mean coordination number": {"bar": "missed, with an error in a change of 13% (15% among films), against a bar of 10% and 69% for predicting no change", "least_change_taken_as_resolved": "17%"}}}, "atoms_in_the_cell": {"In": 18, "O": 63, "Sn": 18}, "density_g_per_cm3": 6.765, "youngs_modulus_gpa": 119.443, "mean_coordination": 5.861, "mean_bond_length_angstrom": 2.109, "formation_energy_ev_per_atom": -1.774, "bulk_modulus_gpa": 125.881, "shear_modulus_gpa": 44.507, "failures": [], "structure_from_the_learned_potential": {"cubic_cell_side_angstrom": 10.871, "positions_angstrom": {"In": [[3.283, 7.098, 3.651], [4.785, 1.272, 7.73], [10.62, 2.396, 4.18], [9.078, 10.098, 5.157], [7.036, 9.493, 2.482], [6.528, 4.214, 7.998], [1.483, 8.096, 6.408], [4.416, 0.978, 3.872], [7.84, 5.316, 1.844], [1.634, 9.705, 2.739], [7.09, 3.644, 5.114], [7.126, 7.052, 5.15], [9.148, 1.838, 7.896], [1.312, 5.709, 8.705], [5.003, 4.089, 2.694], [0.419, 4.855, 1.348], [4.325, 6.072, 6.546], [9.128, 7.744, 8.2]], "O": [[10.834, 6.696, 7.277], [2.584, 4.13, 9.252], [8.004, 3.252, 9.293], [1.55, 10.047, 7.341], [6.053, 0.872, 1.327], [5.512, 10.229, 7.145], [6.924, 5.65, 10.633], [10.588, 8.652, 5.463], [7.989, 0.687, 9.253], [1.063, 3.668, 2.954], [3.711, 5.141, 4.255], [5.392, 3.137, 9.618], [5.462, 0.491, 9.627], [0.54, 0.83, 2.258], [9.351, 4.382, 0.76], [0.012, 4.074, 5.479], [6.631, 5.257, 3.492], [3.553, 0.392, 5.714], [5.086, 7.541, 4.834], [6.286, 5.356, 6.131], [7.203, 8.484, 9.25], [8.715, 3.072, 3.658], [8.242, 8.381, 3.945], [5.509, 10.097, 4.024], [2.802, 1.525, 8.045], [3.193, 0.142, 2.174], [8.242, 0.412, 6.644], [2.969, 9.67, 10.277], [8.638, 1.729, 0.84], [7.627, 7.555, 1.431], [4.358, 6.864, 10.616], [3.738, 4.569, 1.162], [2.744, 8.045, 1.956], [7.868, 8.571, 6.654], [2.596, 8.956, 4.526], [9.598, 6.921, 10.182], [4.982, 5.537, 8.459], [8.503, 3.44, 6.646], [1.245, 6.438, 4.311], [3.118, 1.644, 0.02], [1.441, 6.065, 0.058], [6.015, 2.387, 3.86], [10.475, 4.449, 8.698], [8.828, 9.798, 0.848], [0.507, 0.615, 10.108], [8.237, 5.785, 8.032], [1.761, 7.768, 8.947], [3.569, 2.602, 2.993], [8.228, 0.178, 3.348], [8.995, 6.03, 5.136], [1.961, 2.453, 5.12], [9.917, 6.346, 2.274], [3.529, 8.008, 6.853], [6.712, 3.395, 1.378], [5.844, 2.695, 6.74], [2.36, 5.383, 6.701], [0.342, 1.988, 7.847], [0.876, 2.982, 0.378], [9.92, 9.556, 8.614], [0.613, 8.958, 0.296], [10.816, 0.63, 5.219], [10.66, 8.786, 2.744], [5.509, 9.166, 0.954]], "Sn": [[4.342, 10.816, 0.371], [9.755, 8.03, 0.989], [6.822, 1.937, 10.491], [4.298, 4.753, 10.175], [0.942, 9.678, 9.224], [4.419, 9.364, 5.628], [1.596, 0.997, 6.453], [1.652, 2.329, 9.477], [9.743, 5.022, 6.763], [2.539, 7.76, 0.014], [10.206, 7.286, 4.073], [2.149, 2.138, 1.738], [7.514, 1.878, 2.557], [10.09, 0.423, 0.744], [1.885, 4.48, 4.923], [8.852, 5.032, 9.85], [6.263, 7.599, 10.735], [7.305, 10.075, 8.009]]}}, "structure_relaxed_by_dft": {"cubic_cell_side_angstrom": 10.856, "positions_angstrom": {"In": [[3.268, 7.078, 3.626], [4.787, 1.269, 7.722], [10.579, 2.39, 4.157], [9.101, 10.078, 5.138], [7.022, 9.492, 2.484], [6.518, 4.223, 7.998], [1.512, 8.074, 6.445], [4.407, 0.988, 3.873], [7.834, 5.297, 1.85], [1.624, 9.707, 2.793], [7.076, 3.648, 5.111], [7.12, 7.041, 5.123], [9.141, 1.835, 7.9], [1.304, 5.7, 8.694], [4.989, 4.089, 2.691], [0.432, 4.859, 1.362], [4.328, 6.073, 6.532], [9.109, 7.715, 8.189]], "O": [[10.801, 6.676, 7.27], [2.584, 4.128, 9.225], [7.992, 3.235, 9.289], [1.518, 10.04, 7.327], [6.04, 0.863, 1.343], [5.537, 10.222, 7.124], [6.902, 5.632, 10.605], [10.61, 8.626, 5.456], [7.972, 0.674, 9.25], [1.058, 3.647, 2.961], [3.717, 5.13, 4.254], [5.381, 3.142, 9.616], [5.442, 0.498, 9.628], [0.521, 0.834, 2.252], [9.348, 4.364, 0.769], [0.026, 4.037, 5.482], [6.614, 5.265, 3.492], [3.549, 0.371, 5.703], [5.082, 7.532, 4.801], [6.284, 5.363, 6.128], [7.169, 8.452, 9.213], [8.69, 3.095, 3.642], [8.244, 8.373, 3.931], [5.507, 10.088, 4.005], [2.805, 1.502, 8.056], [3.177, 0.138, 2.187], [8.272, 0.411, 6.621], [2.947, 9.67, 10.26], [8.622, 1.727, 0.84], [7.599, 7.531, 1.435], [4.341, 6.869, 10.609], [3.714, 4.583, 1.167], [2.719, 8.057, 1.953], [7.874, 8.547, 6.629], [2.594, 8.912, 4.549], [9.577, 6.904, 10.171], [4.958, 5.54, 8.443], [8.495, 3.414, 6.626], [1.239, 6.374, 4.216], [3.102, 1.64, 0.025], [1.43, 6.074, 0.052], [6.009, 2.383, 3.866], [10.467, 4.416, 8.692], [8.783, 9.771, 0.856], [0.477, 0.635, 10.084], [8.223, 5.755, 8.025], [1.736, 7.773, 8.914], [3.57, 2.6, 2.966], [8.242, 0.191, 3.345], [8.989, 6.004, 5.123], [2.059, 2.476, 5.159], [9.898, 6.332, 2.268], [3.574, 8.018, 6.881], [6.691, 3.395, 1.377], [5.819, 2.711, 6.731], [2.332, 5.455, 6.67], [0.349, 1.98, 7.822], [0.881, 3.002, 0.373], [9.871, 9.548, 8.617], [0.576, 8.96, 0.283], [0.002, 0.621, 5.168], [10.647, 8.771, 2.741], [5.496, 9.152, 0.949]], "Sn": [[4.325, 10.801, 0.379], [9.728, 8.009, 0.995], [6.806, 1.929, 10.48], [4.29, 4.755, 10.164], [0.921, 9.684, 9.206], [4.437, 9.347, 5.618], [1.615, 1.007, 6.441], [1.648, 2.334, 9.461], [9.732, 4.996, 6.751], [2.524, 7.766, 0.008], [10.208, 7.26, 4.07], [2.133, 2.133, 1.735], [7.498, 1.878, 2.555], [10.062, 0.403, 0.743], [1.89, 4.469, 4.912], [8.845, 5.007, 9.844], [6.251, 7.586, 10.718], [7.33, 10.056, 7.983]]}}, "run_times": ["melt and quench on the learned potential PET-MAD-S 1.6 (99 atoms): 2,568 s on 16 vCPUs (Intel Xeon).", "r²SCAN+rVV10 relaxation in VASP, 6 runs (99 atoms): 443 to 824 s each on 16 vCPUs (AMD EPYC, Intel Xeon).", "r²SCAN response to a field in VASP, 4 runs (99 atoms): 1,571 to 3,548 s each on 16 vCPUs (AMD EPYC, Intel Xeon).", "r²SCAN+rVV10 force constants in VASP, 4 runs (99 atoms): 735 to 1,590 s each on 16 vCPUs (AMD EPYC, Intel Xeon).", "r²SCAN+rVV10 elastic constants in VASP, 6 runs (99 atoms): 1,130 to 2,196 s each on 16 vCPUs (AMD EPYC, Intel Xeon).", "HSE06 levels in VASP, 4 runs (99 atoms): 212 to 266 s each on 16 vCPUs (AMD EPYC, Intel Xeon).", "r²SCAN optical spectrum in VASP, 4 runs (99 atoms): 1,268 to 2,142 s each on 16 vCPUs (AMD EPYC, Intel Xeon).", "melt and quench on the learned potential PET-MAD-S 1.6 (with VASP's single points, to correct its pressure), 5 runs (99 atoms): 3,152 to 8,087 s each on 16 vCPUs (AMD EPYC)."]}